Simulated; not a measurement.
{"reaction": "TeCl(NiPr2) → TeCl + NiPr2", "what": "Loss of NiPr2 from chloro(diisopropylamido)tellurium as a radical, in the gas", "ligands": {"NiPr2": "diisopropylamido"}, "about": "Each species is calculated as one uncharged molecule in vacuum, in its lowest form found, whatever its form in a real solid, liquid or vapour. Molecules are chosen to fill series, and some have never been made.", "series": ["Loss of NiPr2 from MCl(NiPr2) as a radical, in the gas", "Loss of X from TeClX as a radical, in the gas", "Loss of NiPr2 from Te(NiPr2)Z as a radical, in the gas"], "method": {"program": "The DFT code, in Gaussian basis sets, with all electrons and scalar relativity (X2C).", "structures": "Shapes, conformers and spins were searched with the learned potential OrbMol-v2. The lowest few of each spin were then relaxed in PBE0-D3(BJ), which also gave the harmonic vibrations. That used x2c-TZVPPall on C and H, and the energies' basis on other atoms.", "energies": "Single points on those structures, each with a search for lower electronic states, in x2c-TZVPPall (quadruple zeta from K on) with added diffuse functions, and with no counterpoise correction. Open shells are unrestricted, and so is a singlet where that lowers it. Each species has the spin that is lowest in ωB97M-V, which is the main method. ωB97M(2) is a double hybrid.", "CCSD(T)": "On restricted Hartree–Fock orbitals, in x2c-TZVPPall, plus MP2's change on going to x2c-QZVPPall with added diffuse functions. Hf to Hg instead have cc-pwCVTZ-PP and cc-pwCVQZ-PP, with core potentials. The valence is correlated, with any shells just under it, and the rest is frozen. It isn't extrapolated to a complete basis.", "thermal_terms": "An ideal gas at 1 bar, of rigid rotors with PBE0-D3(BJ)'s unscaled harmonic vibrations. The entropy of modes under about 100 cm⁻¹ is damped by Grimme's formula. Only one conformer counts, so entropies and free energies of floppy molecules are rough. All the methods share these terms, and the spin–orbit shift.", "charges_and_bond_orders": "Intrinsic charges and spin populations come from the DFT code's own form of intrinsic atomic orbitals, and bond orders are Wiberg–Mayer indices in similar orbitals.", "spin_orbit_coupling": "Its shift is that of self-consistent two-component PBE0, in a triple-zeta basis with spin–orbit core potentials on heavy atoms. A light degenerate radical has its first-order lowering instead, and a free F, Cl or Br atom has its hydride's shift plus that lowering (an atom's from the DFT code's built-in PBE atom)."}, "check_against_measurements": "This reaction counts as unchecked, as the check had too few cases like it. On 36 measured main-group bond enthalpies (nearly all to H, halogens or alkyls, and none of them to Ga or In), ωB97M-V is off by a mean of 10 kJ/mol (3.1%), and passes the marks that were set beforehand.", "check_of_the_search": "Of 139 random reactions that were searched again, with 2.5 times the effort and other random starts, 0 of 263 species and 2 of 32 saddles came out over 4 kJ/mol lower. The largest fall in a barrier was 41 kJ/mol (13%). The reaction enthalpies moved by a mean of 0.1 kJ/mol (0.04%). That leaves out 1 whose repeat hadn't ended.", "doubts": ["TeCl has a degenerate ground state, whose spin–orbit lowering (about 22 kJ/mol to first order) is treated only roughly, and may be missed in part or wholly. Every method shares that error."], "products_less_reactants": {"enthalpy_at_298_K_kJ_per_mol": {"ωB97M-V": 189.7, "PBE0-D3(BJ)": 189.7, "r²SCAN-D4": 176.5, "ωB97M(2)": 204.8, "CCSD(T)": 200.7}, "agreement": "The 5 values agree on its sign. They span 28 kJ/mol, or 15% of ωB97M-V's.", "its_parts_kJ_per_mol": {"ωB97M-V electronic energy": 224.4, "spin–orbit shift": -25.9, "PBE0-D3(BJ) zero-point energy": -10.1, "heating to 298 K": 1.2}, "PBE0-D3(BJ)_entropy_at_298_K_J_per_mol_K": 176, "ωB97M-V_Gibbs_energy_at_1_bar_kJ_per_mol": {"298 K": 137, "500 K": 101, "700 K": 65}, "D3(BJ)_dispersion's_part_of_PBE0's_value_kJ_per_mol": 23.9}, "the_broken_bond_in_PBE0-D3(BJ)": {"ligand": "NiPr2", "distances_Å": {"Te–N": 1.955}, "bond_order": 1.05, "relaxed_force_constant_N_per_m": 351, "ligand's_intrinsic_charge_e": -0.18, "ligand's_Bader_charge_e": -0.36, "electronic_energy_to_part_the_unrelaxed_fragments_kJ_per_mol": 249, "their_relaxation_afterwards_kJ_per_mol": {"the rest": -5, "the ligand": -21}}, "ceilings_on_the_rate": {"method": "A rough ceiling, as no path was searched: the equilibrium constant, times the rate at which the two products would rejoin if every collision of hard spheres 5 Å across did so, and at most kT/h. A barrier to rejoining, a change of spin or the need to line up makes the real rate lower, perhaps by powers of ten. It's the forward rate alone, in the high-pressure limit, so a small molecule at a reactor's pressure can be far slower, and a surface far faster. The rates aren't checked against measurements, and an error of 10 kJ/mol changes one 8-fold at 300 °C. The methods share their entropies, whose error can be tenfold too, and isn't in the spread.", "200 °C": {"log10_of_the_rate_per_s": {"ωB97M-V": -2.0, "PBE0-D3(BJ)": -2.0, "r²SCAN-D4": -0.5, "ωB97M(2)": -3.6, "CCSD(T)": -3.2}, "spread_across_methods_in_powers_of_ten": 3.1, "in_ωB97M-V": {"set_by": "the products' parting", "ΔH_kJ_per_mol": 188, "log10_of_the_prefactor_of_exp(−ΔH/RT)_per_s": 18.8}}, "300 °C": {"log10_of_the_rate_per_s": {"ωB97M-V": 1.7, "PBE0-D3(BJ)": 1.7, "r²SCAN-D4": 2.9, "ωB97M(2)": 0.3, "CCSD(T)": 0.7}, "spread_across_methods_in_powers_of_ten": 2.6, "in_ωB97M-V": {"set_by": "the products' parting", "ΔH_kJ_per_mol": 188, "log10_of_the_prefactor_of_exp(−ΔH/RT)_per_s": 18.8}}, "400 °C": {"log10_of_the_rate_per_s": {"ωB97M-V": 4.2, "PBE0-D3(BJ)": 4.2, "r²SCAN-D4": 5.2, "ωB97M(2)": 3.0, "CCSD(T)": 3.4}, "spread_across_methods_in_powers_of_ten": 2.2, "in_ωB97M-V": {"set_by": "the products' parting", "ΔH_kJ_per_mol": 187, "log10_of_the_prefactor_of_exp(−ΔH/RT)_per_s": 18.7}}}, "species": [{"species": "TeCl(NiPr2)", "name": "chloro(diisopropylamido)tellurium", "formula": "C6H14ClNTe", "spin": "singlet", "starts_relaxed": {"by the learned potential": 32, "by DFT, until clearly higher": 2}, "in_PBE0-D3(BJ)": {"bonds_to_the_centre": [{"ligand": "Cl", "count": 1, "distances_Å": {"Te–Cl": 2.395}, "bond_order": 0.73, "relaxed_force_constant_N_per_m": 172, "ligand's_intrinsic_charge_e": -0.41}, {"ligand": "NiPr2", "count": 1, "distances_Å": {"Te–N": 1.955}, "bond_order": 1.05, "relaxed_force_constant_N_per_m": 351, "ligand's_intrinsic_charge_e": -0.18}], "angles_degrees": {"Cl–Te–N": [103]}, "centre's_charge_e": {"intrinsic": 0.58, "Bader": 0.89}, "dipole_moment_D": 3.3, "highest_filled_level_eV": -6.12, "orbital_gap_eV": 4.31, "zero_point_energy_kJ_per_mol": 515.0, "entropy_at_298_K_J_per_mol_K": 467, "strongest_harmonic_infrared_bands_[cm⁻¹,km/mol]": [[326, 55], [1187, 47], [1221, 48], [3048, 53], [3130, 96]], "atoms_Å": "Te 0.000 0.000 0.000; Cl -0.231 2.378 -0.158; C 2.943 1.001 -1.407; C 2.930 -0.249 -0.541; C 2.841 -1.508 -1.387; N 1.879 -0.232 0.486; C 2.297 -0.016 1.878; C 3.147 -1.172 2.384; C 2.984 1.328 2.081; H 2.028 1.065 -2.000; H 3.790 0.974 -2.095; H 3.012 1.905 -0.803; H 3.873 -0.283 0.011; H 2.885 -2.400 -0.761; H 3.659 -1.545 -2.108; H 1.900 -1.523 -1.944; H 1.371 -0.008 2.458; H 3.361 -1.038 3.446; H 2.624 -2.121 2.255; H 4.106 -1.235 1.865; H 3.927 1.383 1.532; H 3.210 1.475 3.139; H 2.341 2.143 1.748"}}, {"species": "TeCl", "name": "tellurium monochloride", "formula": "ClTe", "spin": "doublet", "⟨S²⟩_in_ωB97M-V": 0.753, "starts_relaxed": {"by the learned potential": 8, "by DFT, until clearly higher": 1}, "in_PBE0-D3(BJ)": {"bonds_to_the_centre": [{"ligand": "Cl", "count": 1, "distances_Å": {"Te–Cl": 2.31}, "bond_order": 1.04, "relaxed_force_constant_N_per_m": 254, "ligand's_intrinsic_charge_e": -0.27}], "centre's_charge_e": {"intrinsic": 0.27, "Bader": 0.44}, "centre's_intrinsic_spin_population": 0.92, "dipole_moment_D": 1.35, "highest_filled_level_eV": -6.43, "orbital_gap_eV": 2.1, "zero_point_energy_kJ_per_mol": 2.4, "entropy_at_298_K_J_per_mol_K": 253, "strongest_harmonic_infrared_bands_[cm⁻¹,km/mol]": [[394, 27]], "atoms_Å": "Te 0.000 0.000 0.000; Cl -0.025 -2.109 0.943"}}, {"species": "NiPr2", "name": "diisopropylaminyl radical", "formula": "C6H14N", "smiles": "CC(C)[N]C(C)C", "spin": "doublet", "⟨S²⟩_in_ωB97M-V": 0.754}], "run_times": ["search over shapes, conformers and spins, with the learned potential OrbMol-v2, 3 runs (2 to 23 atoms): 8 to 121 s each on 4 vCPUs (AMD EPYC).", "PBE0-D3(BJ) relaxations and vibrations, in the DFT code, 2 runs (21 to 23 atoms): 71 to 487 s each on 8 vCPUs (AMD EPYC).", "single points in four functionals, with PBE0's charges and bond orders, in the DFT code, 2 runs (21 to 23 atoms): 65 to 387 s each on 8 vCPUs (AMD EPYC).", "PBE0-D3(BJ) relaxations and vibrations, in the DFT code (2 atoms): 47 s on 4 vCPUs (AMD EPYC).", "single points in four functionals, with PBE0's charges and bond orders, in the DFT code (2 atoms): 40 s on 4 vCPUs (AMD EPYC).", "PBE0 single points without and with spin–orbit coupling, in the DFT code, 2 runs (21 to 23 atoms): 33 to 93 s each on 8 vCPUs (AMD EPYC).", "CCSD(T) in a triple-zeta basis, and MP2 in a quadruple-zeta one, in the DFT code (23 atoms): 23 s on one H200.", "PBE0 single points without and with spin–orbit coupling, in the DFT code (2 atoms): 13 s on 4 vCPUs (AMD EPYC).", "CCSD(T) in a triple-zeta basis, and MP2 in a quadruple-zeta one, in the DFT code (2 atoms): 16 s on 4 vCPUs (AMD EPYC).", "CCSD(T) in a triple-zeta basis, and MP2 in a quadruple-zeta one, in the DFT code, in which at least one calculation stopped for want of memory (21 atoms): 104 s on 16 vCPUs (AMD EPYC).", "CCSD(T) in a triple-zeta basis, and MP2 in a quadruple-zeta one, in the DFT code (21 atoms): 586 s on 32 vCPUs (AMD EPYC).", "PBE0-D3(BJ) single points of the two unrelaxed fragments, in the DFT code (2 atoms): 13 s on 8 vCPUs (AMD EPYC)."]}